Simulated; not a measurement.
{"step": "Al(C2H5)F* → AlF* + C2H5*", "face": "RuAl(110)", "about": "Part of a network of reactions for the thermal atomic layer deposition of RuAl on itself. The slab was cut from the crystal at rev-vdW-DF2's lattice (a = 2.993 Å), and is 6.3 Å thick, with its lowest 50% of atoms held and Al and Ru outermost. In rev-vdW-DF2 its surface energy is 42% above that of the lowest face that was tried, (100), at chemical potentials midway between those of the film's equilibria with its two neighbouring solids. In rev-vdW-DF2's tests of this slab with Cl, CO and an adatom, a finer k-mesh than the energies' moved an energy of adsorption by up to 0.007 eV (0.4%), a wider cell (where the site was the same) by 0.01 eV (0.6%), and more held layers by 0.05 eV (2.7%), where the percentages are of those energies' mean size. The clean slab has no moment in rev-vdW-DF2, but r²SCAN+rVV10 has a magnetic state that is 1 meV an atom lower, which isn't used.", "method": "Plane-wave PAW DFT in our DFT code. rev-vdW-DF2 made the structures and vibrations, from starts that learned potentials proposed, and r²SCAN+rVV10, optB88-vdW and RPBE are single points on those structures. optB88-vdW is close kin to rev-vdW-DF2, so their agreement shows little, and RPBE has no dispersion, so it binds large fragments too weakly. A star marks what is adsorbed. Each fragment is alone in its cell on a clean face, where a film that grows is crowded and rough. Energies are electronic, with no zero-point energy unless they say so. The slab is Al32Ru32, with its lowest 32 atoms held, in a cell of 1.01 nm² by 25 Å, with a dipole correction. Its k-mesh is 2×2 shifted for structures and 3×3 for energies, which are extrapolated from a Gaussian smearing of 0.2 eV. Each energy had a search for lower electronic states. rev-vdW-DF2's also tested for a magnet, and the other methods have spin only where it found one. Wavenumbers are with the slab held still, so by the reduced mass the stretch of a bond to one of its atoms is too low, by up to about half where that atom is much the lighter. Reactants and products are each at their lowest found, and apart, from runs that aren't among those timed here. Atoms count as bonded within 1.22 times the sum of their covalent radii plus 0.1 Å, and hollows of different stacking aren't told apart.", "search": "The learned potential PET-MAD began 18 scans and 40 guesses with the bonds half made, and refined the lowest, which it also tried at 24 other places. Another learned potential climbed from 32 copies of the lowest tops. DFT tried 2 of the lowest paths, and a lower one may exist. Moves between sites and conformers are taken to be faster than the step. One calculator jumped between all these structures, which is the likely cause of any warning on its trajectory's energy.", "known_errors": ["Against 15 barriers of small molecules on Ru, Rh, Ir and NiAl, derived from measurements (three are those of functionals that match molecular beams, one of them RPBE), the mean absolute error was 0.41 eV (46% of the mean size) in rev-vdW-DF2, 0.50 (55%) in r²SCAN+rVV10, 0.35 (39%) in optB88-vdW and 0.16 (18%) in RPBE. On average rev-vdW-DF2 put the 7 from the gas 0.56 eV (77%) too low, the 5 splittings on the surface 0.29 eV (31%) too low and the 3 recombinations 0.28 eV (22%) too high. In rev-vdW-DF2, 29 differences between them of over 0.2 eV (0.87 on average) were 58% off, and 86% had the right sign. So rev-vdW-DF2 missed our pass mark (0.2 eV and 25%, with differences under 50% off and 85% right in sign). RPBE met it. Trends between faces are barely tested. No measured case had a halogen, a precursor or a large ligand, or was on Mo or a silicide.", "In all 26 whole reactions that were checked against tabulated enthalpies (of metal halides, carbonyls and RuO₄), all four methods put the way from the gaseous precursor to the film too far uphill, by a mean 1.6 to 1.9 eV a molecule (47% to 57% of the mean size). Their spread doesn't show this error, and how it's shared among the steps is unknown.", "A random 162 steps were searched again on PET-MAD alone, about three times as hard and from another seed. In rev-vdW-DF2 its top was over 0.1 eV lower (about 14% of a typical barrier) in 24, and that much higher in 11. Only 10 of the lower ones were converged saddles that lead to the products, and those were at most 0.5 eV lower.", "As a test of the program alone, VASP made r²SCAN+rVV10 single points on the same structures for 1099 steps of smaller fragments without spin. Its barriers differed from our DFT code's by a mean 0.004 eV (0.6% of their mean size), and by at most 0.03."], "outcome": "The top is a saddle that was converged on DFT's forces, with a negative curvature along its mode. DFT relaxations from its two sides gave the structures before and after it. Those could stop at 0.05 eV/Å, so either may be a shelf and no true minimum.", "top_above_the_reactants_eV": {"rev-vdW-DF2": 0.11, "r²SCAN+rVV10": 0.1, "optB88-vdW": 0.19, "RPBE": 0.28, "range": "0.18 eV, 106% of their mean size (0.09 eV without RPBE)"}, "reaction_energy_eV": {"rev-vdW-DF2": -0.38, "r²SCAN+rVV10": -0.43, "optB88-vdW": -0.24, "RPBE": -0.18, "range": "0.25 eV, 81% of their mean size (0.19 eV without RPBE)", "signs": "agree"}, "rates": {"about": "By transition-state theory, at kT/h over the highest in free energy of the top and the two sides, with no tunnelling, diffusion or count of equivalent paths. Where two fragments meet, a constant is per site, and is to be multiplied by both coverages. The adsorbate's atoms vibrate harmonically on a rigid slab, with imaginary modes and those under 50 cm⁻¹ raised to that, which understates the entropy of what is loosely bound.", "°C": [200, 300, 400], "forward": {"rev-vdW-DF2_zero_point_change_to_the_top_eV": -0.05, "rev-vdW-DF2_prefactor_over_the_top_at_300_°C_per_s": "1.3e+12", "log10_rate_constant_per_s": {"rev-vdW-DF2": [11.4, 11.5, 11.6], "r²SCAN+rVV10": [11.5, 11.6, 11.7], "optB88-vdW": [10.6, 10.9, 11.1], "RPBE": [9.6, 10.0, 10.3], "range": [1.9, 1.6, 1.4], "range_without_RPBE": [0.9, 0.7, 0.6]}}, "backward": {"rev-vdW-DF2_zero_point_change_to_the_top_eV": 0.01, "rev-vdW-DF2_prefactor_over_the_top_at_300_°C_per_s": "7.8e+12", "log10_rate_constant_per_s": {"rev-vdW-DF2": [7.5, 8.5, 9.2], "r²SCAN+rVV10": [7.0, 8.1, 8.8], "optB88-vdW": [8.2, 9.1, 9.7], "RPBE": [7.8, 8.7, 9.4], "range": [1.2, 1.0, 0.9], "range_without_RPBE": [1.2, 1.0, 0.9]}}}, "in_rev-vdW-DF2": {"apart": {"Al(C2H5)F*": "Al to 2 Al and 2 Ru; C to 1 Ru", "AlF*": "Al to 2 Al and 2 Ru", "C2H5*": "C to 1 Al and 2 Ru; H to 1 Ru (×2); C to 1 Ru"}, "along_the_path": {"before": {"eV_against_the_top_on_the_structures_mesh": -0.12, "parting_Al1–C2_Å": 2.49, "bonded": "Al to 2 Al and 2 Ru; C to 1 Ru; H to 1 Ru"}, "top": {"eV_against_the_top_on_the_structures_mesh": 0.0, "parting_Al1–C2_Å": 3.2, "bonded": "Al to 2 Al and 2 Ru; C to 1 Al and 1 Ru; C to 1 Ru; H to 1 Ru"}, "after": {"eV_against_the_top_on_the_structures_mesh": -0.43, "parting_Al1–C2_Å": 3.54, "bonded": "Al to 2 Al and 2 Ru; C to 1 Al and 2 Ru; H to 1 Ru (×2); C to 1 Ru"}}, "at_the_top": {"bonds_to_the_slab_Å": {"Al1–Ru(s)": [2.37, 2.5], "Al1–Al(s)": [2.82, 2.9], "C2–Ru(s)": [2.33], "C2–Al(s)": [2.42], "C5–Ru(s)": [2.52], "H8–Ru(s)": [1.89]}, "own_bonds_Å": {"C2–H3": 1.1, "C2–H4": 1.11, "C2–C5": 1.52, "C5–H6": 1.1, "C5–H7": 1.1, "C5–H8": 1.16, "Al1–F9": 1.67}, "bader_charge_e": 0.53, "bader_charges_e": {"Al1": 1.76, "C2": -0.34, "H3": 0.03, "H4": -0.05, "C5": -0.03, "H6": 0.04, "H7": 0.03, "H8": -0.03, "F9": -0.88}, "work_function_eV": {"clean": 4.91, "with_it": 4.89}, "d_band_centre_of_the_bonded_atoms_when_clean_eV": -0.83, "largest_move_of_a_slab_atom_Å": 0.25, "wavenumbers_cm-1": "178i 64 94 108 138 172 181 241 249 273 337 491 803 872 967 986 1149 1194 1304 1358 1391 1549 2297 2795 2922 2926 3022", "structure_Å": "Al1 0.00 0.00 1.91; C2 -2.48 -2.01 1.98; H3 -1.87 -1.41 2.67; H4 -3.49 -1.56 2.13; C5 -2.52 -3.43 2.54; H6 -3.24 -3.52 3.37; H7 -1.53 -3.75 2.89; H8 -2.90 -4.31 1.88; F9 -0.11 -0.05 3.58; Al(s) -1.88 1.07 -0.01; Al(s) 1.53 -1.37 -0.02; Ru(s) 0.74 1.13 -0.04; Ru(s) -1.12 -1.44 0.19; Al(s) -3.67 -1.32 -0.01; Ru(s) -2.74 -3.83 0.06"}}, "run_times": ["a search for a fragment's poses with the learned potential PET-MAD (73 atoms): 352 s on 16 vCPUs (AMD EPYC).", "a search for a step's saddles with the learned potential PET-MAD (73 atoms): 1,095 s on 16 vCPUs (AMD EPYC).", "rev-vdW-DF2 search for a saddle and its ends in our DFT code, with the learned potential PET-MAD choosing the steps (73 atoms): 614 s on 16 vCPUs (Intel Xeon).", "rev-vdW-DF2 relaxation of a slab in our DFT code (64 atoms): 22 s on 16 vCPUs (AMD EPYC).", "rev-vdW-DF2 single point on a slab in our DFT code, with a search for lower electronic states, 3 runs (64 to 73 atoms): 15 to 615 s each on 16 vCPUs (AMD EPYC, Intel Xeon).", "r²SCAN+rVV10 single point on a slab in our DFT code, with a search for lower electronic states, 2 runs (64 to 73 atoms): 148 to 202 s each on 16 vCPUs (Intel Xeon).", "optB88-vdW single point on a slab in our DFT code, with a search for lower electronic states, 2 runs (64 to 73 atoms): 29 to 42 s each on 16 vCPUs (AMD EPYC, Intel Xeon).", "RPBE single point on a slab in our DFT code, with a search for lower electronic states, 2 runs (64 to 73 atoms): 24 to 54 s each on 16 vCPUs (AMD EPYC).", "searches for saddles and their ends with a learned potential, and not DFT (73 atoms): 31 s on one shared H100.", "rev-vdW-DF2 force constants of an adsorbate by finite differences in our DFT code, 2 runs (73 atoms): 241 to 832 s each on 16 vCPUs (AMD EPYC, Intel Xeon)."]}